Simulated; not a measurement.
{"formula": "Bi2ZnB2O7", "space_group": "Pba2", "property": "the electronic and static permittivities, Born charges and optical vibrations at Γ", "method": {"name": "the dielectric response, starting from the crystal as relaxed in r²SCAN+D4", "program": "our DFT code", "run_in": "r²SCAN+D4", "as_run": ["Our DFT code calculated the response to a field by perturbation theory in r²SCAN, and the vibrations at Γ from displacements in r²SCAN+D4, for the relaxed crystal."], "by_quantity": ["birefringence: r²SCAN, of the electrons alone, at long wavelengths; in size", "electronic permittivity: r²SCAN", "refractive index: r²SCAN, of the electrons alone, at long wavelengths"], "in_general": "Perturbation theory gives the electronic permittivity and, except in most magnets, the Born charges. Where it can't take the ground state's functional, another stands in. Harmonic vibrations give the ions' part. Against measurements, r²SCAN's electronic permittivity was typically 5% off (HSE06's 2%), at worst 31% high or 66% low, and the top frequency 3%. Across 120 crystals, r²SCAN's static permittivity was typically 4% off below 20, and 21% above. Our DFT code gives the electrons' response and force constants. A repeat uses VASP. Our own scripts take slopes where runs give only forces or Berry phases, impose symmetry and sum rules, find the modes, and apply Gonze and Lee's formulas."}, "notes": ["Our DFT code calculated the response to a field by perturbation theory in r²SCAN, and the vibrations at Γ from displacements in r²SCAN+D4, for the relaxed crystal."], "values": {"electronic_permittivity": "4.29 (in r²SCAN)", "static_permittivity": 19.3, "refractive_index": "2.072 (in r²SCAN)", "birefringence": "0.068 (in r²SCAN)", "lowest_optical_vibration_at_Γ_in_cm⁻¹": 53, "highest_vibration_at_Γ_without_the_longitudinal_shift_in_cm⁻¹": 1385, "highest_vibration_at_Γ_with_the_longitudinal_shift_in_cm⁻¹": 1427}, "structure": {"cell": {"a": 10.798, "b": 10.954, "c": 4.896}, "sites": [["Bi", "4c", 0.0146, 0.1865, 0], ["Bi", "4c", 0.1798, 0.5312, -0.0024], ["Zn", "4c", 0.2406, 0.2588, 0.5095], ["B", "4c", 0.0151, 0.6273, 0.4557], ["B", "4c", 0.1161, 0.9798, 0.4963], ["O", "2a", 0, 0, 0.6212], ["O", "2b", 0, 0.5, 0.3652], ["O", "4c", 0.0212, 0.641, 0.7518], ["O", "4c", 0.0859, 0.2974, 0.3316], ["O", "4c", 0.1309, 0.6722, 0.3134], ["O", "4c", 0.1345, 0.022, 0.2401], ["O", "4c", 0.1984, 0.9153, 0.6452], ["O", "4c", 0.1998, 0.1742, 0.8429]], "relaxed_in": "r²SCAN+D4", "starting_structure": "a measured one from the Crystallography Open Database"}, "notes_on_the_results": {"notes": ["Electronic permittivity ε∞, with the ions held: 4.43 along a, 4.15 along b and 4.30 along c, with a mean of 4.29. Well below the gap and above the vibrations, the mean gives a refractive index of 2.072, and the birefringence is 0.068.", "Born charges in e, as means over directions, with their range over an element's sites: Bi +4.10 to +4.35, Zn +2.23, B +2.33 to +2.67, O −2.40 to −2.13.", "Static permittivity, with the ions free and the cell held: 27.7 along a, 16.7 along b and 13.6 along c, with a mean of 19.3. Of the 15.0 that the ions add to the mean, 2.46 comes from the vibration at 56 cm⁻¹ (kinetic energy 85% Bi) and 1.69 from that at 100 cm⁻¹ (42% Bi, 34% O and 19% Zn). The polar vibrations' mean frequency, weighted by what each adds and taken over inverse squares, is 100 cm⁻¹.", "Optical vibrations at Γ, without the longitudinal shift, run from 53 to 1385 cm⁻¹, and number 141. The lowest one's kinetic energy is 57% Bi and 33% O, and the highest one's 74% B and 26% O. With the field that a long polar wave brings, the highest frequency in any direction is 1427 cm⁻¹."]}, "run_times": {"this_calculation": ["Our DFT code, r²SCAN+D4 finite-difference Γ-point phonons with their ground state (48 atoms, 24 k-points): 17 min on 16 vCPUs (AMD EPYC).", "Our DFT code, r²SCAN DFPT permittivity and Born charges with their ground state (48 atoms, 24 k-points, 96-point k-mesh for the field's response in a reduced basis): 9.2 min on 16 vCPUs (AMD EPYC).", "Together these used 6.9 vCPU-hours."]}}